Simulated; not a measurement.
{"formula": "CeRu2Si2", "space_group": "I4/mmm", "property": "relaxed structure and ground state", "method": {"name": "BLYP", "program": "dft", "in_general": "The crystal is relaxed with density functional theory in a plane-wave PAW code, using BLYP, a GGA functional, with spin. DFT starts from a learned potential's guess (PET-MAD or PET-OMat) where that lies near the starting structure, and from the starting structure too where the guess goes far. A few collinear magnetic orders are tried wherever a moment survives, and the relaxation keeps the starting symmetry unless such an order lowers it. All this is at 0 K, for perfectly ordered crystals, without zero-point energy, spin–orbit coupling, a Hubbard U or long-range dispersion forces."}, "notes": ["Ce's 4f electrons are in the valence. Functionals often place such levels poorly, and we haven't tested BLYP on them."], "caution": "Some of these results are doubtful; see the notes after them.", "structure": {"cell": {"a": 4.275, "c": 9.942}, "sites": [["Ce", "2a", 0, 0, 0], ["Ru", "4d", 0, 0.5, 0.25], ["Si", "4e", 0, 0, 0.3632]], "relaxed_in": "BLYP", "starting_structure": "a measured one from the Crystallography Open Database", "before_relaxation": {"space_group": "I4/mmm", "cell": {"a": 4.185, "c": 9.794}, "sites": [["Ce", "2a", 0, 0, 0], ["Ru", "4d", 0, 0.5, 0.25], ["Si", "4e", 0, 0, 0.3684]]}}, "values": {"volume_Å3_per_atom": 18.17, "density_g_per_cm3": 7.28, "formation_energy_eV_per_atom": -0.784, "band_gap_eV": 0.0, "magnetic_order": "ferromagnetic", "net_spin_moment_μB_per_formula_unit": 0.83, "largest_atomic_spin_moment_μB": 0.74}, "measured": ["Measured at an unlisted temperature: a = 4.185 Å and c = 9.794 Å (Lejay et al., Journal of Crystal Growth 130, 238, 1993; COD 1527725). The relaxed volume is 5.9% larger. In the measured cell, the relaxed fractional coordinates put every atom within 0.06 Å of its measured place. One Si atom's nearest Si in the measured crystal lies at 2.58 Å, and in the relaxed one those two lie 2.72 Å apart. Either the calculation or the measurement may be at fault, since published coordinates are often much less sure than the cell."], "notes_on_the_results": {"notes": ["Relaxed CeRu₂Si₂: space group I4/mmm, 5 atoms in the primitive cell, 18.17 Å³ per atom, 7.28 g/cm³", "Neighbours: Ce has 8 Ru at 3.28 Å and 8 Si at 3.31 Å [2 more Si at 3.61 Å]. Ru has 4 Si at 2.42 Å, 4 Ru at 3.02 Å and 4 Ce at 3.28 Å. Si has 4 Ru at 2.42 Å, 1 Si at 2.72 Å and 4 Ce at 3.31 Å [1 more Ce at 3.61 Å].", "Formation energy: −0.784 eV per atom, from fcc Ce (space group Fm-3m), hcp Ru (space group P6_3/mmc) and Si (space group Fd-3m).", "Magnetism: undecided, since the lowest states are too close to rank with confidence. One has opposed spins and no net moment, and the results here are for another, which is ferromagnetic, with a net moment of 0.83 μB per formula unit (μ₀M = 0.106 T). The moments within atomic spheres, whose radii are about 0.4 of each atom's shortest bond and so grow with it, are Ce 0.74 μB.", "This is the lowest state found from six collinear starts. On the structure relaxed from parallel spins, rougher runs with fewer k-points give the states these energies in meV per Ce, by the share of Ce–Ce pairs that are opposed: none at 4.28 Å and all at 5.82 Å, −0.1; parallel, 0; none at 4.28 Å and half at 5.82 Å, +6.2; half at 4.28 Å and half at 5.82 Å, +6.4; all at 4.28 Å and half at 5.82 Å, +7.6. With the full k-points, and relaxed only where that promised a gain, the best other state lies 1.1 meV per Ce higher. The list leaves out the state without moments, which lies at +31.", "Band gap (BLYP): none, so it is a metal. The density of states at the Fermi level, averaged over about 0.1 eV, is 1.48 per eV per atom. Its spin polarisation is 66%, in favour of the majority spin."]}, "run_times": {"this_calculation": ["BLYP single point, 12 runs: from 2 s (5 atoms, 400 k-points, light settings) to 78 s (20 atoms, 98 k-points, spin-polarised, light settings) on 4 vCPUs, summing to 5.2 min.", "BLYP relaxation (5 atoms, 512 k-points, spin-polarised, 7 steps): 34 s on 4 vCPUs (AMD EPYC).", "BLYP single point with band energies (5 atoms, 972 k-points, bands at 210 k-points, spin-polarised): 27 s on 4 vCPUs (AMD EPYC).", "Together these used 25 vCPU-minutes."]}}